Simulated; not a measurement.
{"formula": "WSeS", "space_group": "P-3m1", "property": "surface energy and band edges", "of": {"face": "(0 0 0 1)", "termination": "Se, with W at 1.70 Å beneath it as cut"}, "method": {"name": "r²SCAN+rVV10 on a slab, with HSE06 for the band edges that are marked so", "program": "our DFT code", "known_error": "In our tests on ten faces, ionisation energies were on average 0.4 eV off in HSE06 and 0.8 in r²SCAN, and up to 1.1 and 1.7 too low (MgO), and seven faces' affinities 0.3 and 0.4 eV off on average, and up to 0.9 and 1.2; the surface energy is untested."}, "notes": ["Layers, chains or molecules can stay where the learned potential left them, with forces under the limit, so the outer atoms' moves are unsure.", "The cut breaks no bond between nearest neighbours.", "The slab is bare and stoichiometric. A learned potential (PET-OMat) chose its cut and starting positions, from which r²SCAN+rVV10 relaxed it, with its middle held. A reconstruction may have been missed.", "The values leave out spin–orbit coupling."], "caution": "The crystal's structure or ground state is in some doubt; see the notes after the results.", "values": {"surface_energy_J_per_m2": 0.2, "cleavage_energy_meV_per_A2": 25.2, "ionisation_energy_eV": 4.69, "electron_affinity_eV": 3.71, "ionisation_energy_hse06_eV": 4.84, "electron_affinity_hse06_eV": 3.45, "gap_at_face_eV": 0.98, "tensile_surface_stress_averaged_over_directions_N_per_m": 0.0, "outer_atoms_move_out_from_slab_middle_A": {"Se": 0.0}}, "structure": {"cell": {"a": 3.234, "c": 12.83}, "sites": [["W", "2d", "1/3", "2/3", 0.2402], ["Se", "2d", "1/3", "2/3", 0.6274], ["S", "2d", "1/3", "2/3", 0.879]], "relaxed_in": "r²SCAN+rVV10", "starting_structure": "a calculated one from the Materials Project", "slab": {"atoms": 12, "thickness_A": 25.7, "surface_cell": {"a": 3.23, "b": 3.23, "gamma": 120.0}}}, "ground_state": {"method": "r²SCAN+rVV10", "program": "our DFT code", "energy_above_hull_meV_per_atom": 11, "magnetic_order": "none"}, "notes_on_the_results": {"notes": ["Another cut of this face gives 0.19 J/m².", "The remaining notes are on the crystal's structure and ground state.", "Only estimates put some other structures of this formula higher, so one may still be lower. They rest on stored DFT results in VASP's r²SCAN+rVV10, shifted by a fit to the scale of our DFT code's r²SCAN+rVV10. Only the shift depends on structures that a learned potential relaxed.", "At its size, the gap in r²SCAN+rVV10 is typically 20 to 40% too narrow, by our tests, and can be under half the real one."]}, "run_times": {"this_property": ["The learned potential PET-OMat, first guess at the structure, which DFT may not use (6 atoms): 11 s on 4 vCPUs (Intel Xeon).", "The learned potential PET-OMat, screening and relaxations of candidate slabs (at most 128 atoms, 13 faces): 99 s on 16 vCPUs (Intel Xeon).", "Our DFT code, r²SCAN+rVV10 relaxation in a fixed cell, 2 runs (6 atoms, 49 k-points, cell with vacuum): 6 s (2 steps) and 7 s (3 steps) on 4 vCPUs (AMD EPYC).", "Our DFT code, r²SCAN+rVV10 relaxation in a fixed cell, 2 runs (12 atoms, 49 k-points, cell with vacuum, 2 steps): 4 to 6 s each on 16 vCPUs (AMD EPYC).", "Our DFT code, r²SCAN+rVV10 single point, 7 runs: from 4 s (6 atoms, 81 k-points, cell with vacuum) to 10 s (12 atoms, 81 k-points, cell with vacuum) on 4 vCPUs (AMD EPYC), summing to 48 s.", "Our DFT code, r²SCAN+rVV10 single point with band energies, 3 runs: from 6 s (6 atoms, 225 k-points, bands at 1 k-point) to 13 s (12 atoms, 81 k-points, bands at 19 k-points, cell with vacuum) on 4 vCPUs (AMD EPYC), summing to 32 s.", "Our DFT code, HSE06 single point with band energies (6 atoms, 225 k-points, bands at 3 k-points): 37 s on 16 vCPUs (AMD EPYC).", "Our DFT code, HSE06 single point, 3 runs (6 atoms): from 7 s (25 k-points, cell with vacuum) to 19 s (225 k-points) on 16 vCPUs (AMD EPYC), summing to 37 s.", "Together these used 56 vCPU-minutes.", "These runs were for 2 cuts of its faces together."]}}